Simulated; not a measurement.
{"formula": "AlPO4", "space_group": "P2_1", "property": "orbital make-up of the electronic states", "method": {"name": "r²SCAN, with Löwdin's projections of the states", "program": "our DFT code", "known_error": "In our tests on 61 crystals, our DFT code and VASP agreed within 0.05 eV on a centre and 1 point on a share nine times in ten, but another choice of orbitals often changes a share by 10 to 60% of itself, and typically moves a centre by 0.1 eV, or by 0.3 for an early metal's d and 0.7 for a metal's p."}, "notes": ["Our DFT code projects the states on free atoms' orbitals, made orthogonal by Löwdin's method, and our own script averages over energy, so counts and shares are approximate.", "A shell's centre is the mean energy of the middle 80% of its filled states, over all its element's atoms, and its marks are the means around their 10% and 90% points. Its count includes its share of the bonds, so a formally empty shell has one too.", "What a shell has below the lowest energy that is counted, as in the 2s bands of N, O and F, is left out, so its count can be short.", "Energies are from the valence-band top, and states are counted down to −12 eV. A shell may have gaps between its marks, so its centre is a mean and needn't be a level. Weight in a distant band can pull a mark far out, and the centre too.", "The shares of the highest filled and the lowest empty state are means over any states that are degenerate with them. Those within 0.3 eV can differ, since a flatter band nearby can outweigh that state.", "The remaining notes are on the crystal's structure and ground state.", "A real form can lie above another if it is made at high pressure or temperature. DFT can also misrank two forms, as r²SCAN puts rutile above anatase, and hcp Co above bcc.", "The gap in r²SCAN is typically 20 to 30% too narrow, by our tests."], "caution": "Some of these results are doubtful; see the notes after them.", "structure": {"cell": {"a": 5.091, "b": 8.316, "c": 4.984, "beta": 119.2}, "sites": [["Al", "2a", 0.1709, 0, 0.4251], ["P", "2a", 0.1738, 0.3741, 0.247], ["O", "2a", -0.0557, 0.3855, 0.9057], ["O", "2a", 0.0805, 0.482, 0.4346], ["O", "2a", 0.1923, 0.2005, 0.3494], ["O", "2a", 0.52, 0.9296, 0.7043]], "relaxed_in": "r²SCAN", "starting_structure": "a measured one from the Crystallography Open Database"}, "values": {"filled_shells": {"Al 3p": {"electrons_per_atom": 0.7, "centre_eV": -4.39, "lower_mark_eV": -7.6, "upper_mark_eV": -1.4}, "P 3p": {"electrons_per_atom": 1.1, "centre_eV": -5.21, "lower_mark_eV": -6.6, "upper_mark_eV": -2.3}, "O 2p": {"electrons_per_atom": 5.1, "centre_eV": -2.7, "lower_mark_eV": -6.7, "upper_mark_eV": -0.4}}, "shares_within_0.3_eV_of_the_valence_band_top_percent": {"O 2p": 98, "the rest": 1}, "shares_within_0.3_eV_of_the_conduction_band_bottom_percent": {"Al 3p": 8, "O 2p": 2, "P 3p": 1, "the rest": 89}, "shares_of_the_highest_filled_state_percent": {"O 2p": 99, "the rest": 1}, "shares_of_the_lowest_empty_state_percent": {"O 2p": 1, "the rest": 99}}, "ground_state": {"method": "r²SCAN", "program": "our DFT code", "energy_above_hull_meV_per_atom": 10, "magnetic_order": "none"}, "notes_on_the_results": {"notes": ["The rest of the states lies in shells that aren't named, such as most elements' outer s, or in no orbital, as between the atoms. At the conduction-band bottom it is so large that the named shells are a poor description.", "The remaining notes are on the crystal's structure and ground state.", "The crystal's relaxation moved far from the starting structure.", "The crystal lies 10 meV per atom above another structure of this formula, a measured one (COD 9010367) in space group P3_121."]}, "run_times": {"this_property": ["Our DFT code, r²SCAN single point with density of states (12 atoms, 108 k-points, 1,183-point k-mesh for the density of states): 23 s on 16 vCPUs (AMD EPYC)."]}}